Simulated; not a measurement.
{"formula": "Gd2Ti2O7", "space_group": "Fd-3m", "property": "electronic permittivity and Born charges", "method": {"name": "HSE06 perturbation theory, with the ions held, on the structure from r²SCAN, in its magnetic order and averaged over that order's domains", "program": "dft", "known_error": "In our tests of HSE06 on 15 magnetic insulators, beside four in which it gave no value or didn't finish, the electronic permittivity was typically 6% from the measured one, and no crystal's mean error was much over 10%, except in two compounds of Eu, whose values were 20 and 51% too high."}, "notes": ["The indices and the reflectance, at normal incidence, hold well below the gap and above the vibrations, and the polarisability is by Clausius and Mossotti's relation.", "Tensors have x along a and y in the plane of a and b, and a Born tensor is that of the atom at its site's listed position, with a row for each direction of the field. An element's sites are numbered in the structure's order.", "The structure's stability wasn't tested in HSE06.", "The remaining notes are on the crystal's structure and ground state.", "In a wide-gap oxide of Ti, V, Nb, Ta, Mo or W, the gap in r²SCAN is typically 0 to 15% below the measured edge of absorption, by our tests.", "r²SCAN can choose the wrong magnetic order, or give one to a crystal that really has none."], "caution": "The crystal's structure or ground state is in some doubt; see the notes after the results.", "structure": {"origin_choice": 2, "cell": {"a": 10.178}, "sites": [["Gd", "16c", 0, 0, 0], ["Ti", "16d", 0.5, 0.5, 0.5], ["O", "8a", 0.125, 0.125, 0.125], ["O", "48f", 0.4225, 0.125, 0.125]], "relaxed_in": "r²SCAN", "starting_structure": "a calculated one from the Materials Project"}, "values": {"electronic_permittivity": 4.98, "refractive_index": 2.23, "principal_refractive_indices": [2.231, 2.231, 2.231], "birefringence": 0.0, "reflectance_below_the_gap": 0.145, "electronic_polarisability_Å3_per_formula_unit": 17.9, "electronic_permittivity_tensor": [[4.98, 0, 0], [0, 4.98, 0], [0, 0, 4.98]], "born_charges_e": [{"site": "Gd", "mean": 4.02, "tensor": [[4.02, 0.08, 0.08], [0.08, 4.02, 0.08], [0.08, 0.08, 4.02]]}, {"site": "Ti", "mean": 6.28, "tensor": [[6.28, -0.12, -0.12], [-0.12, 6.28, -0.12], [-0.12, -0.12, 6.28]]}, {"site": "O1", "mean": -2.74}, {"site": "O2", "mean": -2.98, "tensor": [[-2.42, 0, 0], [0, -3.26, -1.4], [0, -1.4, -3.26]]}]}, "measured": ["Measured on Gd2Ti2O7 (Fd-3m): refractive index 2.34 (film, approximate)."], "ground_state": {"method": "r²SCAN", "program": "dft", "energy_above_hull_meV_per_atom": 0, "magnetic_order": "antiferromagnetic"}, "notes_on_the_results": {"notes": ["The remaining notes are on the crystal's structure and ground state.", "Learned potentials relaxed some other structures of this formula and put them higher, and DFT didn't calculate them, so one may still be lower."]}, "run_times": {"this_property": ["HSE06 single point (22 atoms, 2×2×2 k-mesh, spin-polarised): 89 s on 16 vCPUs (AMD EPYC).", "HSE06 DFPT permittivity and Born charges with their ground state, 2 runs (22 atoms, spin-polarised): 10 min (2×2×2 k-mesh) and 7.2 h (4×4×4 k-mesh) on 16 vCPUs (AMD EPYC).", "Together these used 118 vCPU-hours."]}}